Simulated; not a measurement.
{"formula": "NaNdO2", "space_group": "I4_1/amd", "property": "electric field gradients and quadrupole couplings", "method": {"name": "r²SCAN", "program": "our DFT code", "known_error": "In our tests on 74 crystals, 83 quadrupole couplings of various elements lay typically 10% from the measured ones, and within 25% four times in five, though small ones can be far off."}, "notes": ["The gradients are for atoms at rest. Vzz is the tensor's principal value of largest size. A coupling is the size of eQVzz/h, for the isotope's tabulated quadrupole moment Q (Stone, IAEA, INDC(NDS)-0833, 2021).", "Any hyperfine field from the 4f moments of Nd is left out.", "The remaining notes are on the crystal's structure and ground state.", "Nd is calculated as trivalent, with its 4f electrons held in the core, so their moment and levels are left out. Its PAW file is pslibrary's, regenerated with an added f projector that was set by agreement with VASP.", "The gap in r²SCAN is usually too narrow, but the 4f levels that are left out, above all Pr's and Tb's, can really lie inside a wide gap, and make the real one narrower still."], "caution": "The crystal's structure or ground state is in some doubt; see the notes after the results.", "structure": {"origin_choice": 2, "cell": {"a": 4.748, "c": 10.958}, "sites": [["Na", "4a", 0, 0.75, 0.125], ["Nd", "4b", 0, 0.25, 0.375], ["O", "8e", 0, 0.25, 0.1552]], "relaxed_in": "r²SCAN", "starting_structure": "a calculated one from the Materials Project"}, "values": {"sites": {"Na": {"Vzz_1e21_V_per_m2": 2.2, "asymmetry": 0.0, "Vzz_axis": "along c", "isotope": "23Na", "quadrupole_coupling_size_MHz": 5.52, "highest_NQR_line_MHz": 2.76}, "Nd": {"Vzz_1e21_V_per_m2": null}, "O": {"Vzz_1e21_V_per_m2": -1.64, "asymmetry": 0.79, "isotope": "17O", "quadrupole_coupling_size_MHz": 1.01, "highest_NQR_line_MHz": 0.277}}}, "ground_state": {"method": "r²SCAN", "program": "our DFT code", "energy_above_hull_meV_per_atom": 0, "magnetic_order_without_4f_moments": "none"}, "notes_on_the_results": {"notes": ["In 10²¹ V/m², Vzz comes out as −1.24 (asymmetry 0.00) at Nd. That isn't given as a value, since the 4f electrons are frozen as a round shell, which leaves out their own gradient.", "The remaining notes are on the crystal's structure and ground state.", "Learned potentials relaxed some other structures of this formula and put them higher, and DFT didn't calculate them, so one may still be lower."]}, "run_times": {"this_property": ["Our DFT code, r²SCAN single point with electric field gradients (8 atoms, 400 k-points): 6 s on 4 vCPUs (AMD EPYC)."]}}